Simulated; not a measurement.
{"formula": "Lu6Zn23", "space_group": "Fm-3m", "property": "plasma frequency and Fermi velocity", "method": {"name": "r²SCAN", "program": "The DFT code and BoltzTraP2 26.3.1", "known_error": "In our tests on 28 metals, its plasma frequencies missed the measured ones by 13% in the median and were mostly too high, most of all in the magnets Fe and FeSn, at 1.7 and 2.6 times the measured."}, "notes": ["BoltzTraP2 interpolated the bands from 752 irreducible k-points. The sums over the Fermi surface are at 300 K, without spin–orbit coupling. The plasma frequency is Drude's, unscreened. All electrons are taken to have one mean free path λ, which isn't calculated. Correlations that make electrons heavier are left out."], "structure": {"cell": {"a": 12.386}, "sites": [["Lu", "24e", 0.2967, 0, 0], ["Zn", "4a", 0, 0, 0], ["Zn", "24d", 0, 0.25, 0.25], ["Zn", "32f", 0.1224, 0.1224, 0.1224], ["Zn", "32f", 0.3292, 0.3292, 0.3292]], "relaxed_in": "r²SCAN", "starting_structure": "a calculated one from the Materials Project"}, "values": {"plasma_frequency_eV": 3.38, "rms_fermi_velocity_1e5_m_per_s": 4.99, "resistivity_times_mean_free_path_1e-16_ohm_m2": 23.6}, "ground_state": {"method": "r²SCAN", "program": "dft", "energy_above_hull_meV_per_atom": 9, "magnetic_order": "none"}, "notes_on_the_results": {"notes": ["On their own k-mesh, these sums have 0.29 states per eV and atom at the Fermi level."]}, "run_times": {"this_property": ["r²SCAN single point with band energies, 11 runs (29 atoms, 5×5×5 k-mesh): from 11 s (bands at 22 k-points) to 3.1 min (bands at 320 k-points) on 16 vCPUs, summing to 15 min.", "BoltzTraP2, band interpolation and Boltzmann transport, 6 runs (29 atoms, 7 bands): from 2 s (16 irreducible k-points) to 10 s (752 irreducible k-points) on 4 vCPUs (AMD EPYC), summing to 24 s.", "Together these used 4.0 vCPU-hours."]}}